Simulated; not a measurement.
{"series": "Ions by the loss of Br from SiH₄₋ₙBrₙ, in the gas", "what_changes": "the number of H ligands that Br replaces, n", "about": "These values are gathered from the members' own records, and the series may have further members that aren't given here. A pair of members is compared in the methods that have both. The methods disagree on it if two put it in opposite orders, each by more than any stated margin, and it's otherwise too close to tell if one is within that margin. Signs are counted likewise. A percentage is null where the mean size is within the margin. Agreement between methods doesn't show that they're right.", "quantities": [{"quantity": "the threshold at 0 K of dissociative attachment, with the electron on what is lost, in eV", "methods_and_checks": ["A threshold is the least energy that an electron has to bring for the parts at rest, with no barrier or resonance calculated, and a negative one means that the step gives out energy. Single points in PySCF, in a triple-zeta basis with diffuse functions (quadruple zeta for CCSD(T)), on ωB97X-D3(BJ) structures, with a shared spin–orbit shift and, unless the value is vertical, zero-point energy. A member may never have been made. Each ion has the lowest form that any start reached. Other isomers weren't searched for, and may lie lower. Thresholds of attachment aren't checked against measurements."], "members": [{"member": "e⁻ + SiH3Br → SiH3 + Br⁻", "ωB97M-V": 0.67, "PBE0-D3(BJ)": 0.59, "r²SCAN-D4": 0.51, "B2GP-PLYP-D3(BJ)": 0.63, "CCSD(T)": 0.61}, {"member": "e⁻ + SiH2Br2 → SiH2Br + Br⁻", "ωB97M-V": 0.68, "PBE0-D3(BJ)": 0.6, "r²SCAN-D4": 0.52, "B2GP-PLYP-D3(BJ)": 0.65, "CCSD(T)": 0.64}, {"member": "e⁻ + SiHBr3 → SiHBr2 + Br⁻", "ωB97M-V": 0.63, "PBE0-D3(BJ)": 0.54, "r²SCAN-D4": 0.46, "B2GP-PLYP-D3(BJ)": 0.59, "CCSD(T)": 0.6}, {"member": "e⁻ + SiBr4 → SiBr3 + Br⁻", "ωB97M-V": 0.52, "PBE0-D3(BJ)": 0.42, "r²SCAN-D4": 0.32, "B2GP-PLYP-D3(BJ)": 0.48, "CCSD(T)": 0.48}], "agreement": {"margin": 0.05, "all methods": {"on_each_member's_sign": {"agree": 4, "disagree": 0}, "on_each_pair's_order": {"agree": 3, "disagree": 0, "too_close_to_tell": 3}}, "PBE0-D3(BJ) against ωB97M-V": {"on_each_member's_sign": {"agree": 4, "disagree": 0}, "on_each_pair's_order": {"agree": 3, "disagree": 0, "too_close_to_tell": 3}, "mean_difference": -0.0875, "mean_absolute_difference_as_percent_of_the_mean_size": 14.0, "mean_absolute_difference_in_changes_between_members_as_percent_of_their_mean_size": 13.5}, "r²SCAN-D4 against ωB97M-V": {"on_each_member's_sign": {"agree": 4, "disagree": 0}, "on_each_pair's_order": {"agree": 3, "disagree": 0, "too_close_to_tell": 3}, "mean_difference": -0.173, "mean_absolute_difference_as_percent_of_the_mean_size": 27.6, "mean_absolute_difference_in_changes_between_members_as_percent_of_their_mean_size": 25.0}, "B2GP-PLYP-D3(BJ) against ωB97M-V": {"on_each_member's_sign": {"agree": 4, "disagree": 0}, "on_each_pair's_order": {"agree": 3, "disagree": 0, "too_close_to_tell": 3}, "mean_difference": -0.0375, "mean_absolute_difference_as_percent_of_the_mean_size": 6.0, "mean_absolute_difference_in_changes_between_members_as_percent_of_their_mean_size": 5.8}, "CCSD(T) against ωB97M-V": {"on_each_member's_sign": {"agree": 4, "disagree": 0}, "on_each_pair's_order": {"agree": 3, "disagree": 0, "too_close_to_tell": 3}, "mean_difference": -0.0425, "mean_absolute_difference_as_percent_of_the_mean_size": 6.8, "mean_absolute_difference_in_changes_between_members_as_percent_of_their_mean_size": 17.3}}}, {"quantity": "the threshold at 0 K of dissociative ionisation, in eV", "methods_and_checks": ["A threshold is the least energy that an electron has to bring for the parts at rest, with no barrier or resonance calculated, and a negative one means that the step gives out energy. Single points in PySCF, in a triple-zeta basis with diffuse functions (quadruple zeta for CCSD(T)), on ωB97X-D3(BJ) structures, with a shared spin–orbit shift and, unless the value is vertical, zero-point energy. A member may never have been made. Each ion has the lowest form that any start reached. Other isomers weren't searched for, and may lie lower. The check that follows covers only the members that are marked as within it. On 16 measured thresholds of dissociative ionisation (of halomethanes, three hydrides and three carbonyls), ωB97M-V is off by a mean of 0.25 eV (2.1%), which passes the limit of 3% that was set beforehand, as do its trends."], "members": [{"member": "e⁻ + SiH3Br → SiH3⁺ + Br + 2 e⁻", "ωB97M-V": 11.88, "PBE0-D3(BJ)": 12.08, "r²SCAN-D4": 12.18, "B2GP-PLYP-D3(BJ)": 11.88, "CCSD(T)": 11.97}, {"member": "e⁻ + SiH2Br2 → SiH2Br⁺ + Br + 2 e⁻", "ωB97M-V": 11.6, "PBE0-D3(BJ)": 11.75, "r²SCAN-D4": 11.8, "B2GP-PLYP-D3(BJ)": 11.61, "CCSD(T)": 11.67}, {"member": "e⁻ + SiHBr3 → SiHBr2⁺ + Br + 2 e⁻", "ωB97M-V": 11.41, "PBE0-D3(BJ)": 11.52, "r²SCAN-D4": 11.54, "B2GP-PLYP-D3(BJ)": 11.42, "CCSD(T)": 11.47}, {"member": "e⁻ + SiBr4 → SiBr3⁺ + Br + 2 e⁻", "ωB97M-V": 11.29, "PBE0-D3(BJ)": 11.36, "r²SCAN-D4": 11.36, "B2GP-PLYP-D3(BJ)": 11.28, "CCSD(T)": 11.32}], "agreement": {"margin": 0.05, "all methods": {"on_each_member's_sign": {"agree": 4, "disagree": 0}, "on_each_pair's_order": {"agree": 6, "disagree": 0}}, "PBE0-D3(BJ) against ωB97M-V": {"on_each_member's_sign": {"agree": 4, "disagree": 0}, "on_each_pair's_order": {"agree": 6, "disagree": 0}, "mean_difference": 0.132, "mean_absolute_difference_as_percent_of_the_mean_size": 1.1, "mean_absolute_difference_in_changes_between_members_as_percent_of_their_mean_size": 21.9}, "r²SCAN-D4 against ωB97M-V": {"on_each_member's_sign": {"agree": 4, "disagree": 0}, "on_each_pair's_order": {"agree": 6, "disagree": 0}, "mean_difference": 0.175, "mean_absolute_difference_as_percent_of_the_mean_size": 1.5, "mean_absolute_difference_in_changes_between_members_as_percent_of_their_mean_size": 38.8}, "B2GP-PLYP-D3(BJ) against ωB97M-V": {"on_each_member's_sign": {"agree": 4, "disagree": 0}, "on_each_pair's_order": {"agree": 6, "disagree": 0}, "mean_difference": 0.0025, "mean_absolute_difference_as_percent_of_the_mean_size": 0.1, "mean_absolute_difference_in_changes_between_members_as_percent_of_their_mean_size": 3.6}, "CCSD(T) against ωB97M-V": {"on_each_member's_sign": {"agree": 4, "disagree": 0}, "on_each_pair's_order": {"agree": 6, "disagree": 0}, "mean_difference": 0.0625, "mean_absolute_difference_as_percent_of_the_mean_size": 0.5, "mean_absolute_difference_in_changes_between_members_as_percent_of_their_mean_size": 9.7}}}, {"quantity": "the threshold at 0 K of dissociative attachment, with the electron on what remains, in eV", "methods_and_checks": ["A threshold is the least energy that an electron has to bring for the parts at rest, with no barrier or resonance calculated, and a negative one means that the step gives out energy. Single points in PySCF, in a triple-zeta basis with diffuse functions (quadruple zeta for CCSD(T)), on ωB97X-D3(BJ) structures, with a shared spin–orbit shift and, unless the value is vertical, zero-point energy. A member may never have been made. Each ion has the lowest form that any start reached. Other isomers weren't searched for, and may lie lower. Thresholds of attachment aren't checked against measurements."], "members": [{"member": "e⁻ + SiH3Br → SiH3⁻ + Br", "ωB97M-V": 2.46, "PBE0-D3(BJ)": 2.54, "r²SCAN-D4": 2.56, "B2GP-PLYP-D3(BJ)": 2.62, "CCSD(T)": 2.5}, {"member": "e⁻ + SiH2Br2 → SiH2Br⁻ + Br", "ωB97M-V": 1.84, "PBE0-D3(BJ)": 1.97, "r²SCAN-D4": 2.02, "B2GP-PLYP-D3(BJ)": 1.99, "CCSD(T)": 1.89}, {"member": "e⁻ + SiHBr3 → SiHBr2⁻ + Br", "ωB97M-V": 1.22, "PBE0-D3(BJ)": 1.36, "r²SCAN-D4": 1.43, "B2GP-PLYP-D3(BJ)": 1.35, "CCSD(T)": 1.28}, {"member": "e⁻ + SiBr4 → SiBr3⁻ + Br", "ωB97M-V": 0.54, "PBE0-D3(BJ)": 0.69, "r²SCAN-D4": 0.75, "B2GP-PLYP-D3(BJ)": 0.67, "CCSD(T)": 0.62}], "agreement": {"margin": 0.05, "all methods": {"on_each_member's_sign": {"agree": 4, "disagree": 0}, "on_each_pair's_order": {"agree": 6, "disagree": 0}}, "PBE0-D3(BJ) against ωB97M-V": {"on_each_member's_sign": {"agree": 4, "disagree": 0}, "on_each_pair's_order": {"agree": 6, "disagree": 0}, "mean_difference": 0.125, "mean_absolute_difference_as_percent_of_the_mean_size": 8.3, "mean_absolute_difference_in_changes_between_members_as_percent_of_their_mean_size": 3.4}, "r²SCAN-D4 against ωB97M-V": {"on_each_member's_sign": {"agree": 4, "disagree": 0}, "on_each_pair's_order": {"agree": 6, "disagree": 0}, "mean_difference": 0.175, "mean_absolute_difference_as_percent_of_the_mean_size": 11.6, "mean_absolute_difference_in_changes_between_members_as_percent_of_their_mean_size": 5.6}, "B2GP-PLYP-D3(BJ) against ωB97M-V": {"on_each_member's_sign": {"agree": 4, "disagree": 0}, "on_each_pair's_order": {"agree": 6, "disagree": 0}, "mean_difference": 0.143, "mean_absolute_difference_as_percent_of_the_mean_size": 9.4, "mean_absolute_difference_in_changes_between_members_as_percent_of_their_mean_size": 1.7}, "CCSD(T) against ωB97M-V": {"on_each_member's_sign": {"agree": 4, "disagree": 0}, "on_each_pair's_order": {"agree": 6, "disagree": 0}, "mean_difference": 0.0575, "mean_absolute_difference_as_percent_of_the_mean_size": 3.8, "mean_absolute_difference_in_changes_between_members_as_percent_of_their_mean_size": 2.0}}}]}